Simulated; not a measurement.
{"material": "amorphous SiO₂/largely crystalline HfO₂ with an oxide layer of 75% Li and 25% Pb", "family": "dipole layers between amorphous silica and largely crystalline hafnia", "design": {"dopant": "Li", "codopant": "Pb", "share": 25}, "added_cations_1e14_per_cm2": {"Li": 5.44, "Pb": 1.81}, "method": "Learned potentials made this structure. NEP89 quenched the two films, and PET-MAD relaxed them, and then, with every mass set to 25 u, melted the middle of the stack at 5000 K, held it at 3200 K for 4.5 ps, cooled it to 1400 K in 9 ps and then to 100 K, and relaxed it. r²SCAN at 500 eV (PAW, Γ point, dipole correction) then relaxed it for up to 12 steps, towards 0.12 eV/Å. Atoms tagged 0 stayed where the potentials put them, and those tagged 2 moved as one body. The undoped stacks' and crystalline oxides' values were calculated beforehand in the DFT code, with the same PAW files. A threshold shift is the vacuum step of a blank, which is the same stack with a layer of HfO₂, less this stack's.", "check_against_measurements": "This method missed its check: for six elements, differences between mean shifts were 0.32 V off, where 0.25 was allowed and predicting no change gives 0.44. That supports a large change's direction, and not its size. The other quantities are unchecked. No measured shift was compared for Li. No measured shift was compared for Pb.", "limits": "There is no silicon channel, gate metal or fixed charge, and the layer was put at the interface by hand. The potentials have no explicit long-range electrostatics. PET-MAD's energies favour large dipoles more than r²SCAN's do, so it probably exaggerates differences between layers. The slab's free faces can set its gap. The melt's height is fixed by an assumed volume for each oxide, which the added thickness mostly repeats.", "note": "This is one small glass. Its step scatters from glass to glass by 0.6 to 1.2 V, depending on the layer, so only the mean of many is a prediction. A state's shares are as the DFT code divides it among the atoms, and another division would give other shares.", "zero_of_the_shifts": "The blank only adds HfO₂ to HfO₂, which should shift nothing, yet its vacuum step lies 0.26 ± 0.05 V from that of the stack with no layer, for an unknown cause. So the zero of these shifts is unsure by about that much, and those from the blank were mostly more negative than the measured ones.", "threshold_shift_of_all_cells_V": {"mean": -0.996, "standard_error": 0.079, "cells": 126, "mean_from_the_stack_with_no_layer": -0.726}, "r2SCAN": {"vacuum_step_hafnia_less_silica_eV": -1.285, "slab_gap_eV": 4.049, "highest_filled_state_shares": {"Si": 0.0, "O": 0.95, "Hf": 0.03, "Li": 0.01, "Pb": 0.0}, "lowest_empty_state_shares": {"Si": 0.0, "O": 0.39, "Hf": 0.61, "Li": 0.0, "Pb": 0.0}, "threshold_shift_V": -1.02, "largest_force_left_eV_per_angstrom": 0.118, "dopants": {"Li": {"effective_coordination_number": 3.02, "oxygen_bond_angstrom": 1.893, "share_of_its_oxygens_on_Si": 0.56, "share_of_its_oxygens_on_Hf": 0.62}, "Pb": {"effective_coordination_number": 4.83, "oxygen_bond_angstrom": 2.433, "share_of_its_oxygens_on_Si": 0.9, "share_of_its_oxygens_on_Hf": 0.5}}, "Si_O_Si_bridges": 40, "oxygens_on_one_Si": 16, "O_O_bonds": 0}, "structure_from_the_learned_potentials": {"cell_angstrom": [10.5, 10.5, 28.0], "elements": "Si O Si Si Si O O Si O O Si O O O O O Si O Si O O O O Si O Si Si O O O O Si O O O Si Si Si O O O Si Si Si Si O Si O O O O O O Si O O Si O O O O O O O O O Si O O Si O O Hf Hf O O O O Hf O Hf O O O O O O O Hf O O O O Hf Hf O O O Hf Hf O O Hf Hf O O O Hf O O O O O O O Hf Hf O Hf O O O O O O O O Hf O Hf O Hf Hf O O Hf O Hf O Hf O Hf Hf O Li Li O Pb O Pb O Li Li Li O Li O", "tags": "0001010000011000011101010110001101000011101101101010110000110100111010112122212111221112112122221221222122112211222122111122111212112112212211111111111111111", "positions_angstrom": [[4.517, 4.554, 6.227], [3.075, 4.313, 6.921], [4.161, 9.939, 6.245], [6.196, 8.723, 11.837], [8.043, 7.101, 6.31], [4.191, 0.655, 10.27], [4.951, 3.144, 5.571], [3.866, 0.668, 8.725], [1.1, 3.578, 8.587], [8.564, 9.489, 8.676], [5.426, 1.963, 6.588], [8.558, 0.364, 11.029], [10.489, 3.971, 15.22], [9.339, 2.092, 8.316], [1.422, 2.11, 6.48], [8.844, 5.83, 5.714], [1.598, 0.598, 7.061], [6.997, 2.455, 14.838], [4.692, 0.939, 11.793], [9.59, 8.503, 11.215], [9.036, 8.365, 6.372], [7.816, 3.624, 12.328], [6.899, 2.22, 7.153], [9.987, 7.663, 12.565], [2.257, 0.732, 8.539], [4.63, 6.298, 11.092], [8.512, 9.425, 10.324], [7.51, 6.721, 7.808], [4.508, 1.939, 7.942], [8.569, 0.456, 6.419], [3.021, 5.976, 11.085], [1.919, 5.904, 12.332], [5.689, 4.797, 7.334], [4.424, 1.374, 14.991], [2.621, 10.382, 6.025], [6.006, 6.187, 8.107], [9.541, 4.578, 6.429], [8.461, 1.982, 6.934], [3.8, 9.351, 14.959], [5.493, 5.952, 9.712], [0.891, 4.662, 12.34], [9.264, 9.726, 7.209], [3.333, 0.316, 14.38], [9.96, 8.931, 15.609], [1.624, 3.633, 7.034], [1.835, 0.796, 14.68], [4.296, 7.953, 15.626], [5.227, 0.574, 5.773], [4.867, 7.833, 11.52], [0.638, 4.596, 6.17], [2.836, 5.716, 13.694], [5.017, 7.252, 7.386], [1.083, 7.29, 12.45], [5.93, 1.5, 15.547], [9.304, 4.631, 8.063], [4.519, 5.859, 5.236], [5.155, 7.275, 5.759], [0.322, 10.137, 7.253], [7.091, 8.385, 13.113], [5.828, 10.301, 12.104], [6.736, 7.377, 5.375], [9.768, 8.53, 13.989], [4.384, 8.617, 5.338], [4.37, 9.854, 7.884], [9.16, 6.303, 12.764], [9.875, 3.331, 10.515], [4.458, 5.534, 13.932], [8.979, 3.137, 5.912], [8.993, 2.634, 16.785], [10.008, 3.449, 8.948], [3.459, 0.454, 12.759], [7.073, 8.663, 10.477], [3.68, 2.988, 21.243], [1.764, 1.207, 18.573], [8.924, 1.577, 20.758], [3.682, 1.615, 22.718], [1.933, 4.106, 20.941], [3.132, 7.211, 16.463], [0.182, 2.991, 21.239], [7.183, 2.77, 19.152], [5.615, 1.453, 18.739], [0.844, 8.428, 16.177], [5.429, 1.577, 20.757], [3.678, 6.875, 22.689], [1.216, 2.186, 16.926], [0.039, 8.259, 19.081], [8.777, 5.1, 17.587], [1.936, 9.362, 20.929], [5.178, 6.729, 18.585], [3.965, 5.219, 18.763], [7.181, 4.436, 22.762], [0.143, 3.156, 19.074], [3.677, 4.433, 22.764], [0.184, 8.246, 21.21], [5.429, 5.584, 22.327], [8.929, 4.103, 20.947], [10.13, 2.28, 13.299], [3.687, 9.672, 22.748], [8.934, 0.321, 22.335], [0.184, 1.779, 15.222], [5.429, 4.103, 20.952], [0.183, 4.436, 22.756], [7.184, 8.242, 21.214], [4.128, 4.053, 17.214], [0.18, 6.875, 22.681], [5.426, 6.83, 20.735], [5.971, 5.165, 17.281], [9.179, 6.901, 18.355], [5.438, 9.36, 20.932], [1.933, 6.835, 20.731], [9.687, 0.039, 15.591], [6.6, 0.039, 15.705], [7.178, 1.618, 22.719], [0.185, 9.673, 22.748], [0.183, 1.617, 22.709], [8.998, 1.883, 18.632], [3.685, 8.243, 21.211], [7.178, 6.876, 22.69], [6.88, 9.356, 17.311], [3.667, 7.937, 19.068], [8.777, 8.273, 16.674], [10.45, 0.533, 18.847], [8.925, 6.832, 20.732], [7.188, 9.672, 22.753], [5.26, 10.201, 18.104], [4.78, 4.379, 14.978], [3.759, 2.42, 18.731], [1.932, 5.584, 22.32], [7.212, 7.809, 18.876], [7.178, 2.989, 21.245], [2.302, 9.983, 17.964], [7.433, 4.068, 16.348], [8.93, 5.583, 22.322], [2.317, 4.492, 16.675], [7.933, 5.041, 14.765], [5.436, 0.321, 22.336], [1.937, 1.579, 20.756], [0.36, 4.207, 17.216], [8.933, 9.36, 20.93], [1.936, 0.321, 22.334], [5.509, 7.936, 16.742], [1.862, 8.046, 17.94], [9.291, 4.344, 13.344], [5.166, 5.369, 12.392], [9.326, 9.718, 19.108], [2.022, 5.979, 15.534], [5.236, 2.397, 12.014], [8.046, 0.11, 13.381], [4.911, 7.006, 14.449], [1.169, 2.507, 11.64], [5.725, 2.447, 16.919], [7.56, 6.755, 13.892], [6.234, 3.823, 11.32], [8.532, 2.236, 11.224], [7.757, 0.258, 18.457], [6.234, 3.291, 13.419], [0.548, 6.199, 17.757]]}, "structure_after_r2SCAN": {"cell_angstrom": [10.5, 10.5, 28.0], "elements": "Si O Si Si Si O O Si O O Si O O O O O Si O Si O O O O Si O Si Si O O O O Si O O O Si Si Si O O O Si Si Si Si O Si O O O O O O Si O O Si O O O O O O O O O Si O O Si O O Hf Hf O O O O Hf O Hf O O O O O O O Hf O O O O Hf Hf O O O Hf Hf O O Hf Hf O O O Hf O O O O O O O Hf Hf O Hf O O O O O O O O Hf O Hf O Hf Hf O O Hf O Hf O Hf O Hf Hf O Li Li O Pb O Pb O Li Li Li O Li O", "tags": "0001010000011000011101010110001101000011101101101010110000110100111010112122212111221112112122221221222122112211222122111122111212112112212211111111111111111", "positions_angstrom": [[4.517, 4.554, 6.227], [3.075, 4.313, 6.921], [4.161, 9.939, 6.245], [6.203, 8.887, 11.856], [8.043, 7.101, 6.31], [4.259, 0.641, 10.235], [4.951, 3.144, 5.571], [3.866, 0.668, 8.725], [1.1, 3.578, 8.587], [8.564, 9.489, 8.676], [5.426, 1.963, 6.588], [8.48, 0.556, 10.929], [10.565, 4.298, 14.967], [9.339, 2.092, 8.316], [1.422, 2.11, 6.48], [8.844, 5.83, 5.714], [1.598, 0.598, 7.061], [7.006, 2.761, 14.533], [4.75, 1.11, 11.701], [9.67, 8.758, 11.114], [9.036, 8.365, 6.372], [7.831, 3.965, 12.073], [6.899, 2.22, 7.153], [10.096, 7.917, 12.43], [2.257, 0.732, 8.539], [4.668, 6.448, 11.026], [8.497, 9.592, 10.296], [7.51, 6.721, 7.808], [4.508, 1.939, 7.942], [8.569, 0.456, 6.419], [3.064, 6.152, 10.932], [1.958, 6.11, 12.163], [5.689, 4.797, 7.334], [4.409, 1.675, 14.857], [2.621, 10.382, 6.025], [6.006, 6.187, 8.107], [9.541, 4.578, 6.429], [8.461, 1.982, 6.934], [3.84, 9.631, 14.748], [5.558, 5.993, 9.705], [0.92, 4.886, 12.124], [9.264, 9.726, 7.209], [3.336, 0.602, 14.24], [10.08, 9.217, 15.426], [1.624, 3.633, 7.034], [1.828, 1.042, 14.528], [4.372, 8.253, 15.41], [5.227, 0.574, 5.773], [4.901, 7.976, 11.467], [0.638, 4.596, 6.17], [2.841, 5.924, 13.542], [5.017, 7.252, 7.386], [1.18, 7.527, 12.283], [5.956, 1.831, 15.289], [9.304, 4.631, 8.063], [4.519, 5.859, 5.236], [5.155, 7.275, 5.759], [0.322, 10.137, 7.253], [7.117, 8.583, 13.124], [5.813, 10.454, 12.155], [6.736, 7.377, 5.375], [9.881, 8.806, 13.821], [4.384, 8.617, 5.338], [4.37, 9.854, 7.884], [9.257, 6.57, 12.612], [9.907, 3.383, 10.51], [4.458, 5.765, 13.807], [8.979, 3.137, 5.912], [9.063, 2.914, 16.471], [10.008, 3.449, 8.948], [3.451, 0.775, 12.63], [7.083, 8.808, 10.506], [3.793, 3.406, 20.942], [1.884, 1.551, 18.301], [9.036, 1.995, 20.457], [3.795, 2.034, 22.417], [2.046, 4.524, 20.64], [3.249, 7.509, 16.296], [0.294, 3.41, 20.938], [7.304, 3.176, 18.843], [5.756, 1.795, 18.461], [0.975, 8.689, 15.94], [5.542, 1.996, 20.456], [3.791, 7.294, 22.388], [1.319, 2.56, 16.686], [0.131, 8.646, 18.793], [8.868, 5.44, 17.299], [2.048, 9.781, 20.628], [5.267, 7.077, 18.311], [4.028, 5.591, 18.532], [7.294, 4.854, 22.461], [0.208, 3.55, 18.789], [3.79, 4.852, 22.463], [0.297, 8.664, 20.909], [5.542, 6.002, 22.026], [9.042, 4.521, 20.646], [10.124, 2.509, 13.133], [3.8, 10.09, 22.447], [9.047, 0.74, 22.034], [0.203, 2.091, 15.051], [5.542, 4.522, 20.65], [0.296, 4.854, 22.455], [7.296, 8.661, 20.913], [4.175, 4.399, 16.996], [0.293, 7.294, 22.38], [5.539, 7.249, 20.434], [6.05, 5.512, 17.052], [9.274, 7.227, 18.119], [5.551, 9.779, 20.631], [2.046, 7.254, 20.43], [9.766, 0.315, 15.446], [6.638, 0.368, 15.452], [7.291, 2.036, 22.418], [0.298, 10.092, 22.447], [0.296, 2.035, 22.408], [9.107, 2.239, 18.351], [3.798, 8.662, 20.91], [7.291, 7.294, 22.389], [6.971, 9.698, 17.057], [3.798, 8.341, 18.796], [8.883, 8.566, 16.445], [10.564, 0.909, 18.604], [9.038, 7.25, 20.431], [7.3, 10.091, 22.452], [5.361, 10.545, 17.844], [4.791, 4.637, 14.868], [3.867, 2.768, 18.455], [2.045, 6.002, 22.019], [7.308, 8.187, 18.613], [7.291, 3.408, 20.944], [2.399, 10.337, 17.664], [7.487, 4.373, 16.137], [9.043, 6.002, 22.021], [2.388, 4.878, 16.428], [7.983, 5.29, 14.538], [5.549, 0.74, 22.035], [2.05, 1.998, 20.455], [0.458, 4.58, 16.95], [9.046, 9.779, 20.629], [2.049, 0.74, 22.032], [5.625, 8.276, 16.469], [1.971, 8.39, 17.745], [9.333, 4.592, 13.104], [5.168, 5.505, 12.308], [9.424, 10.083, 18.784], [2.038, 6.402, 15.34], [5.333, 2.571, 11.774], [8.096, 0.313, 13.299], [4.911, 7.254, 14.246], [1.27, 2.675, 11.565], [5.832, 2.783, 16.663], [7.712, 6.985, 13.77], [6.285, 3.999, 10.992], [8.535, 2.388, 11.229], [7.833, 0.628, 18.195], [6.272, 3.622, 13.121], [0.638, 6.545, 17.556]]}, "run_times": ["melt and quench of 2 cells with the learned potential PET-MAD, 64 runs (157 atoms): 3,296 to 5,521 s each on 4 vCPUs (AMD EPYC, Intel Xeon).", "r²SCAN relaxation, 126 runs (157 atoms): 100 to 691 s each on 16 vCPUs (AMD EPYC, Intel Xeon).", "HSE06 single point, 4 runs (157 atoms): 333 to 671 s each on 16 vCPUs (AMD EPYC, Intel Xeon)."]}